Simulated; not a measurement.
{"formula": "VS2Br2", "space_group": "C2/m", "property": "band gap", "method": {"name": "HSE06, without phonons or spin–orbit coupling", "program": "dft", "known_error": "In our tests on 44 magnetic insulators of 3d metals, HSE06 missed the measured gap, mostly an edge of absorption, by 0.7 eV on average, and was usually too wide."}, "notes": ["Whether the gap is direct is judged in the zone of the magnetic cell, which is twice as large as the crystal's primitive cell and folds its bands.", "Excitations within a partly filled d shell can absorb light far below this gap.", "The remaining notes are on the crystal's structure and ground state.", "r²SCAN+rVV10 can choose the wrong magnetic order, or give one to a crystal that really has none."], "values": {"band_gap_eV": 2.56, "gap_type": "indirect", "least_direct_gap_eV": 2.59}, "structure": {"cell": {"a": 6.467, "b": 11.275, "c": 6.796, "beta": 110.41}, "sites": [["V", "4g", 0, 0.1334, 0], ["S", "4i", 0.1255, 0, 0.2979], ["S", "4i", 0.3084, 0, 0.1161], ["Br", "8j", 0.2328, 0.2072, 0.7654]], "relaxed_in": "r²SCAN+rVV10", "starting_structure": "a calculated one from the Alexandria database"}, "ground_state": {"method": "r²SCAN+rVV10", "program": "dft", "energy_above_hull_meV_per_atom": 27, "band_gap_eV": 1.42, "magnetic_order": "antiferromagnetic"}, "run_times": {"this_property": ["HSE06 single point with band energies (20 atoms, 24 k-points, bands at 5 k-points, spin-polarised): 81 s on 16 vCPUs (Intel Xeon)."]}}